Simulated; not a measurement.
{"formula": "CaTiO3", "space_group": "R-3c", "property": "band gap", "method": {"name": "HSE06, without phonons or spin–orbit coupling, but for the values that name the coupling", "program": "dft", "known_error": "In our tests on 25 oxides of early transition metals to which it gave 2 to 4 eV, HSE06 missed the measured gap, mostly an edge of absorption, by 0.4 eV on average, and was usually too wide."}, "values": {"band_gap_eV": 3.89, "gap_type": "direct", "valence_top_at": "Γ", "conduction_bottom_at": "Γ", "least_direct_gap_eV": 3.89, "band_gap_with_spin_orbit_eV": 3.88}, "measured": ["Measured on CaTiO3 (perovskite, Pnma): band gap 3.49 eV (commercial sample).", "Measured on CaTiO3 (perovskite, Pnma): band gap 3.5 eV (approximate).", "Measured on CaTiO3 (orthorhombic perovskite, Pnma): smallest direct gap 3.5 eV (Gamma-Gamma, approximate)."], "structure": {"cell": {"a": 5.427, "c": 13.179}, "sites": [["Ca", "6a", 0, 0, 0.25], ["Ti", "6b", 0, 0, 0], ["O", "18e", 0.431, 0, 0.25]], "relaxed_in": "r²SCAN", "starting_structure": "a calculated one from the Open Quantum Materials Database"}, "ground_state": {"method": "r²SCAN", "program": "dft", "energy_above_hull_meV_per_atom": 14, "band_gap_eV": 2.78, "magnetic_order": "none"}, "notes_on_the_results": {"notes": ["The gap with spin–orbit coupling is HSE06's, less the 0.01 eV that the coupling takes from the gap in r²SCAN on this structure.", "The remaining notes are on the crystal's structure and ground state.", "The crystal lies 14 meV per atom above another structure of this formula, a measured one (COD 1567488) in space group Pnma."]}, "run_times": {"this_property": ["HSE06 single point with band energies (10 atoms, 108 k-points, bands at 1 k-point): 15 s on 16 vCPUs (AMD EPYC).", "r²SCAN+SOC single point with band energies (10 atoms, 108 k-points, with a search for the band edges over many further k-points): 8 s on 16 vCPUs (AMD EPYC).", "Together these used 6.1 vCPU-minutes.", "Of these, the runs added for a study of the band edges with spin–orbit coupling (methods run: r²SCAN+SOC) used 2.1 vCPU-minutes.", "A calculation may also rest on runs that weren't added for it."]}}